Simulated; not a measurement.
{"formula": "Cs3Tl(SO4)2", "space_group": "P-3m1", "property": "band gap", "method": {"name": "HSE06, without phonons or spin–orbit coupling, but for the values that name the coupling", "program": "dft", "known_error": "In our tests on 56 compounds of Tl, Pb or Bi, HSE06 without spin–orbit coupling missed the measured gap by 0.5 eV on average, and was usually too wide."}, "notes": ["The change that spin–orbit coupling makes to the gap is from HSE06 made self-consistent with it.", "In our tests on 16 gaps under 4 eV, HSE06 with the coupling was 0.2 eV narrower than measured on average, and it can be 1 eV narrower in an ionic crystal."], "structure": {"cell": {"a": 6.299, "c": 8.14}, "sites": [["Cs", "1a", 0, 0, 0], ["Cs", "2d", "1/3", "2/3", 0.316], ["Tl", "1b", 0, 0, 0.5], ["S", "2d", "1/3", "2/3", 0.7714], ["O", "2d", "1/3", "2/3", 0.9516], ["O", "6i", 0.205, 0.795, 0.7075]], "relaxed_in": "r²SCAN", "starting_structure": "a calculated one, made by putting other elements into a structure from the Materials Project or the Crystallography Open Database and relaxing it with the learned potential PET-OMat"}, "values": {"band_gap_eV": 5.76, "gap_type": "indirect", "valence_top_at": "H", "conduction_bottom_at": "A", "least_direct_gap_eV": 5.97, "least_direct_gap_at": "A", "band_gap_with_spin_orbit_eV": 5.3, "least_direct_gap_with_spin_orbit_eV": 5.52}, "ground_state": {"method": "r²SCAN", "program": "dft", "energy_above_hull_meV_per_atom": 20, "band_gap_eV": 4.8, "band_gap_with_spin_orbit_eV": 4.31, "magnetic_order": "none"}, "run_times": {"this_property": ["HSE06 single point with band energies (14 atoms, 18 k-points, bands at 3 k-points): 14 s on 16 vCPUs (AMD EPYC).", "HSE06 single point (14 atoms, 18 k-points): 7 s on 16 vCPUs (Intel Xeon).", "HSE06+SOC single point (14 atoms, 18 k-points): 48 s on 16 vCPUs (Intel Xeon).", "Together these used 18 vCPU-minutes."]}}